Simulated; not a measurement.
{"formula": "BaCO3", "space_group": "Pnma", "property": "point defect", "of": {"defect": "F on O's site", "site": ["O", "8d", 0.0825, 0.0406, 0.8163]}, "method": {"name": "r²SCAN supercell at one k-point, searched from several starting structures in PBEsol, relaxed in VASP, given its energies by single points in our DFT code, corrected for its size, and set against HSE06's band edges", "program": "VASP 6.6.1 for the supercells' structures, with our DFT code for their energies, our DFT code for the band edges and the permittivity, and pydefect 0.10.1 for the correction", "known_error": "Twenty donors' levels were 0.15 eV from measured ones on average, but the seven deeper than 0.1 eV were 0.4 off and the worst 1.4; formation energies were 0.5 eV off for Schottky and Frenkel pairs, nearly all in halides, and a like calculation of neutral oxygen vacancies was 0.8 eV off. All those tests but the oxygen vacancies' had VASP's energies for the supercells, and not our DFT code's. The cells weren't relaxed again in our DFT code, which would usually change the energies only slightly. A capture's relaxation and emission peak are more sensitive to that."}, "notes": ["Charges from +1 to −1 were calculated, in a supercell of 80 atoms whose images lie 11.0 Å apart. There, at one mean-value k-point, away from Γ, VASP relaxed twelve defect structures with PBEsol, and then, with r²SCAN, the best at each charge that the defect held. A relaxation stops, often at its first step in the second functional, once it is predicted to gain under 4 meV more in the first or 8 meV in the second, and that gain is counted. One that runs out of steps may have up to 50 meV left. The size correction (after Kumagai and Oba) uses a static permittivity of 6.9 to 7.8 by axis. Of two sites it is on the one that is lowest at a charge of +1, by 0.01 eV in PBEsol. Its other charges were started only there, and on another site its levels may differ.", "The remaining notes are on the crystal's structure and ground state.", "The gap in r²SCAN is typically 20 to 30% too narrow, by our tests."], "caution": "Some of these results are doubtful; see the notes after them.", "structure": {"cell": {"a": 6.396, "b": 5.332, "c": 8.948}, "sites": [["Ba", "4c", 0.2458, 0.25, 0.0838], ["C", "4c", 0.0823, 0.25, 0.7441], ["O", "4c", 0.0892, 0.25, 0.6001], ["O", "8d", 0.0825, 0.0406, 0.8163]], "relaxed_in": "r²SCAN", "starting_structure": "a measured one from the Crystallography Open Database"}, "values": {"host_band_gap_eV": 6.27, "stable_charges": [1, 0, -1], "transition_levels": [{"charges": "+1/0", "above_valence_band_eV": 3.48, "below_conduction_band_eV": 2.79}, {"charges": "0/-1", "above_valence_band_eV": 3.75, "below_conduction_band_eV": 2.52}], "formation_energy_with_fermi_level_at_valence_band_top_eV": {"+1": -1.18, "0": 2.3, "-1": 6.05}, "formation_energy_with_fermi_level_in_mid_gap_eV": 1.96, "growth_for_these_energies": {"favours_the_defect": "most", "chemical_potentials_from_elements_at_0_K_eV": {"F": -3.22, "O": -2.05}, "in_equilibrium_with": ["elemental C", "solid BaF₂ from the Materials Project", "solid CO₂ from the Materials Project"]}, "unpaired_electrons": {"+1": 0, "0": 1, "-1": 0}, "capture_of_a_carrier": {"charge_before": 0, "captures": "hole", "zero_phonon_line_eV": 3.48, "relaxation_energy_eV": null, "mean_phonon_energy_meV": null, "huang_rhys_factor": null, "classical_barrier_to_nonradiative_capture_eV": null, "emission_peak_if_radiative_eV": null, "emission_width_at_300_K_eV": null}}, "ground_state": {"method": "r²SCAN", "program": "our DFT code", "energy_above_hull_meV_per_atom": 0, "magnetic_order": "none"}, "notes_on_the_results": {"notes": ["Aligned by the mean electrostatic potential, HSE06's valence-band top lies 0.88 eV below r²SCAN's, and its conduction-band bottom 0.43 eV above r²SCAN's, whose gap is 4.96 eV with the supercell's settings. Unless it is said below, a deep level stays put while those edges move, so its depth changes by that edge's shift.", "The formation energies and levels are from single points in our DFT code with r²SCAN, at the same k-point, on the structures that VASP relaxed: the perfect cell's and the defect's at charges of +1, 0 and −1. The elements' energies are our DFT code's too, as the chemical potentials are. The structures, the spins, the orbitals that decide which states count and the relaxation that follows a capture are VASP's. So are r²SCAN's own gap and band edges above, and the energy by which the perfect crystal traps a carrier, which therefore compares only roughly with the energies here.", "At a charge of +1, it has 1 C at 1.47 Å, where O had 1 C at 1.29 Å. At a charge of 0, with one unpaired electron and 52% of the atoms' spin on one C, it has 1 C at 2.33 Å, 3 Ba at 2.63 to 2.68 Å and 2 O at 2.76 to 2.80 Å, where O had 1 C at 1.29 Å, 1 O at 2.23 Å and 2 Ba at 2.76 to 2.82 Å, and lies 0.6 Å off the site. At a charge of −1, it has 1 C at 2.47 Å, 3 Ba at 2.54 to 2.73 Å and 3 O at 2.76 to 2.88 Å, where O had 1 C at 1.29 Å, 2 O at 2.23 Å and 2 Ba at 2.83 Å, and lies 0.7 Å off the site, and one C atom has moved 1.1 Å away from the defect's site.", "At a charge of 0 the defect can capture a hole from the valence-band top, which frees 3.48 eV. The energy that the atoms then give to phonons is uncertain, since before they move the captured carrier may lie partly in a band, so it isn't given, and nor is what follows from it. Any error in HSE06's gap passes into these energies. The hole is taken from its band's edge, though by this method it first traps itself in this crystal, by 0.82 eV, which would lower the zero-phonon line by as much.", "F₂ and O₂ are taken as no richer than at 1000 K and 1 bar, and all else is at 0 K. With the Fermi level less than 1.18 eV above the valence-band top, or less than 0.22 eV below the conduction-band bottom, its energy is below zero, so it would form until it had pushed the Fermi level back. The supercell's shape and volume were held, and the strain around this F reaches its images, so the formation energies may be too high or too low.", "Only the nearest neighbours are listed, so longer bonds may be left out. HSE06 often makes so wide a gap too narrow, by a few tenths of an eV or, in the widest, by over 2 eV, so levels may lie further from one edge or both than is given, and one just inside the true gap may be missed. The edges' error also passes into the formation energies of charged states, and of those with a shallow or localised carrier."]}, "run_times": {"this_property": ["Our DFT code, r²SCAN single point, 5 runs: from 11 s (20 atoms, 36 k-points) to 48 s (80 atoms, 1 k-point) on 4 vCPUs, summing to 2.5 min.", "Our DFT code, HSE06 single point (20 atoms, 24 k-points): 39 s on 16 vCPUs (AMD EPYC).", "Our DFT code, r²SCAN single point with band energies (20 atoms, 90 k-points, bands at 4 k-points): 13 s on 4 vCPUs (AMD EPYC).", "Our DFT code, r²SCAN DFPT Γ-point phonons, permittivity and Born charges with their ground state (20 atoms, 36 k-points, further k-points of its own for the field's response): 31 s on 16 vCPUs (AMD EPYC).", "pydefect, finite-size charge corrections, 13 runs: 2 to 4 s each on 4 vCPUs, summing to 30 s.", "Its runs, timed or not, include those on the perfect crystal, and any on an element, but not those behind its hull of competing phases."]}}